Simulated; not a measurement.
{"step": "NH3* + Cl* → NH2* + HCl*", "face": "Ir(111)", "about": "Part of a network of reactions for the thermal atomic layer deposition of Ir on itself. The slab was cut from the crystal at rev-vdW-DF2's lattice (a = 3.859 Å), and is 11.1 Å thick, with its lowest 67% of atoms held. In rev-vdW-DF2's tests of this slab with Cl, CO and an adatom, a finer k-mesh than the energies' moved an energy of adsorption by up to 0.02 eV (1.0%), a wider cell (where the site was the same) by 0.05 eV (2.3%), and more held layers by 0.06 eV (2.9%), where the percentages are of those energies' mean size.", "method": "Plane-wave PAW DFT in our DFT code. rev-vdW-DF2 made the structures and vibrations, from starts that learned potentials proposed, and r²SCAN+rVV10, optB88-vdW and RPBE are single points on those structures. optB88-vdW is close kin to rev-vdW-DF2, so their agreement shows little, and RPBE has no dispersion, so it binds large fragments too weakly. A star marks what is adsorbed. Each fragment is alone in its cell on a clean face, where a film that grows is crowded and rough. Energies are electronic, with no zero-point energy unless they say so. The slab is Ir96, with its lowest 64 atoms held, in a cell of 1.03 nm² by 27.5 Å, with a dipole correction. Its k-mesh is 2×2 shifted for structures and 3×3 shifted for energies, which are extrapolated from a Gaussian smearing of 0.2 eV. Each energy had a search for lower electronic states. rev-vdW-DF2's also tested for a magnet, and the other methods have spin only where it found one. Wavenumbers are with the slab held still, so by the reduced mass the stretch of a bond to one of its atoms is too low, by up to about half where that atom is much the lighter. Reactants and products are each at their lowest found, and apart, from runs that aren't among those timed here. Atoms count as bonded within 1.22 times the sum of their covalent radii plus 0.1 Å, and hollows of different stacking aren't told apart.", "search": "The learned potential PET-MAD began 18 scans and 40 guesses with the bonds half made, and refined the lowest, which it also tried at 24 other places. Another learned potential climbed from 32 copies of the lowest tops. DFT tried 3 of the lowest paths, and a lower one may exist. Moves between sites and conformers are taken to be faster than the step. One calculator jumped between all these structures, which is the likely cause of any warning on its trajectory's energy.", "known_errors": ["Against 15 barriers of small molecules on Ru, Rh, Ir and NiAl, derived from measurements (three are those of functionals that match molecular beams, one of them RPBE), the mean absolute error was 0.41 eV (46% of the mean size) in rev-vdW-DF2, 0.50 (55%) in r²SCAN+rVV10, 0.35 (39%) in optB88-vdW and 0.16 (18%) in RPBE. On average rev-vdW-DF2 put the 7 from the gas 0.56 eV (77%) too low, the 5 splittings on the surface 0.29 eV (31%) too low and the 3 recombinations 0.28 eV (22%) too high. In rev-vdW-DF2, 29 differences between them of over 0.2 eV (0.87 on average) were 58% off, and 86% had the right sign. So rev-vdW-DF2 missed our pass mark (0.2 eV and 25%, with differences under 50% off and 85% right in sign). RPBE met it. Trends between faces are barely tested. No measured case had a halogen, a precursor or a large ligand, or was on Mo or a silicide.", "A random 162 steps were searched again on PET-MAD alone, about three times as hard and from another seed. In rev-vdW-DF2 its top was over 0.1 eV lower (about 14% of a typical barrier) in 24, and that much higher in 11. Only 10 of the lower ones were converged saddles that lead to the products, and those were at most 0.5 eV lower.", "As a test of the program alone, VASP made r²SCAN+rVV10 single points on the same structures for 1099 steps of smaller fragments without spin. Its barriers differed from our DFT code's by a mean 0.004 eV (0.6% of their mean size), and by at most 0.03."], "outcome": "The top is a saddle that was converged on DFT's forces, with a negative curvature along its mode. DFT relaxations from its two sides gave the structures before and after it. Those could stop at 0.05 eV/Å, so either may be a shelf and no true minimum.", "top_above_the_reactants_eV": {"rev-vdW-DF2": 1.89, "r²SCAN+rVV10": 2.02, "optB88-vdW": 1.86, "RPBE": 1.86, "range": "0.16 eV, 8% of their mean size (0.16 eV without RPBE)"}, "reaction_energy_eV": {"rev-vdW-DF2": 1.48, "r²SCAN+rVV10": 1.61, "optB88-vdW": 1.44, "RPBE": 1.4, "range": "0.21 eV, 14% of their mean size (0.17 eV without RPBE)", "signs": "agree"}, "rates": {"about": "By transition-state theory, at kT/h over the highest in free energy of the top and the two sides, with no tunnelling, diffusion or count of equivalent paths. Where two fragments meet, a constant is per site, and is to be multiplied by both coverages. The adsorbate's atoms vibrate harmonically on a rigid slab, with imaginary modes and those under 50 cm⁻¹ raised to that, which understates the entropy of what is loosely bound.", "°C": [200, 300, 400], "forward": {"rev-vdW-DF2_zero_point_change_to_the_top_eV": -0.19, "rev-vdW-DF2_prefactor_over_the_top_at_300_°C_per_s": "1.7e+12", "log10_rate_constant_per_s": {"rev-vdW-DF2": [-5.9, -2.7, -0.5], "r²SCAN+rVV10": [-7.3, -3.9, -1.5], "optB88-vdW": [-5.6, -2.5, -0.2], "RPBE": [-5.6, -2.5, -0.3], "range": [1.7, 1.4, 1.3], "range_without_RPBE": [1.7, 1.4, 1.3]}}, "backward": {"rev-vdW-DF2_zero_point_change_to_the_top_eV": -0.05, "rev-vdW-DF2_prefactor_over_the_top_at_300_°C_per_s": "4.9e+11", "log10_rate_constant_per_s": {"rev-vdW-DF2": [7.9, 8.5, 9.0], "r²SCAN+rVV10": [7.8, 8.5, 9.0], "optB88-vdW": [7.9, 8.5, 9.0], "RPBE": [7.3, 8.1, 8.6], "range": [0.6, 0.4, 0.4], "range_without_RPBE": [0.1, 0.0, 0.0]}}}, "in_rev-vdW-DF2": {"apart": {"NH3*": "N to 1 Ir", "Cl*": "Cl to 3 Ir", "HCl*": "Cl to 1 Ir", "NH2*": "N to 2 Ir"}, "along_the_path": {"before": {"eV_against_the_top_on_the_structures_mesh": -1.81, "parting_N1–H4_Å": 1.04, "forming_H4–Cl5_Å": 2.18, "bonded": "N to 1 Ir; Cl to 1 Ir"}, "top": {"eV_against_the_top_on_the_structures_mesh": 0.0, "parting_N1–H4_Å": 1.65, "forming_H4–Cl5_Å": 1.42, "bonded": "N to 2 Ir; Cl to 1 Ir"}, "after": {"eV_against_the_top_on_the_structures_mesh": -0.45, "parting_N1–H4_Å": 3.12, "forming_H4–Cl5_Å": 1.32, "bonded": "N to 2 Ir"}}, "at_the_top": {"bonds_to_the_slab_Å": {"N1–Ir(s)": [2.12, 2.44], "Cl5–Ir(s)": [2.52]}, "own_bonds_Å": {"N1–H2": 1.02, "N1–H3": 1.03, "H4–Cl5": 1.42}, "bader_charge_e": -0.23, "bader_charges_e": {"N1": -1.05, "H2": 0.39, "H3": 0.39, "H4": 0.38, "Cl5": -0.33}, "work_function_eV": {"clean": 5.75, "with_it": 5.03}, "d_band_centre_of_the_bonded_atoms_when_clean_eV": -2.13, "largest_move_of_a_slab_atom_Å": 0.1, "wavenumbers_cm-1": "524i 73 89 150 185 382 484 597 696 837 957 1342 1461 3304 3429", "structure_Å": "N1 0.00 0.00 1.86; H2 -0.79 -0.31 2.44; H3 0.41 0.87 2.23; H4 1.41 -0.68 2.38; Cl5 2.78 -1.00 2.57; Ir(s) 0.39 -1.02 0.05; Ir(s) -0.96 1.33 0.05; Ir(s) 3.16 -1.02 0.07"}}, "run_times": ["a search for a fragment's poses with the learned potential PET-MAD (100 atoms): 77 s on 16 vCPUs (AMD EPYC).", "a search for a step's saddles with the learned potential PET-MAD (101 atoms): 1,965 s on 16 vCPUs (AMD EPYC).", "rev-vdW-DF2 search for a saddle and its ends in our DFT code, with the learned potential PET-MAD choosing the steps, 2 runs (101 atoms): 1,109 to 1,137 s each on 16 vCPUs (AMD EPYC).", "rev-vdW-DF2 relaxation of a slab in our DFT code (96 atoms): 58 s on 16 vCPUs (AMD EPYC).", "rev-vdW-DF2 single point on a slab in our DFT code, with a search for lower electronic states, 3 runs (96 to 101 atoms): 30 to 702 s each on 16 vCPUs (AMD EPYC).", "r²SCAN+rVV10 single point on a slab in our DFT code, with a search for lower electronic states, 2 runs (96 to 101 atoms): 206 to 228 s each on 16 vCPUs (AMD EPYC).", "optB88-vdW single point on a slab in our DFT code, with a search for lower electronic states, 2 runs (96 to 101 atoms): 52 to 97 s each on 16 vCPUs (AMD EPYC).", "RPBE single point on a slab in our DFT code, with a search for lower electronic states, 2 runs (96 to 101 atoms): 39 to 69 s each on 16 vCPUs (AMD EPYC).", "searches for saddles and their ends with a learned potential, and not DFT (101 atoms): 21 s on one shared H100.", "rev-vdW-DF2 force constants of an adsorbate by finite differences in our DFT code (101 atoms): 906 s on 16 vCPUs (AMD EPYC)."]}